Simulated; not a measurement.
{"formula": "BaCrSeO6", "space_group": "C2", "property": "effective masses", "method": {"name": "r²SCAN without spin–orbit coupling or phonons, as the bare bands' conductivity masses, averaged over each edge's carriers at 300 K", "program": "The DFT code and BoltzTraP2 26.3.1", "known_error": "We have no test on magnets or on bands as narrow as its electrons' and holes', whose masses depend strongly on the functional, and whose real carriers often hop as small polarons."}, "notes": ["A carrier's mass is the harmonic mean over directions.", "The distance to the next band is the least at one k-point, among the states within 0.1 eV of the edge.", "The masses are averaged over magnetic domains.", "The moments are held in their order, which a real crystal may have lost at 300 K. Another order, even of nearly the same energy, can halve or double a heavy mass.", "Values are capped at 50 mₑ. A heavier mass is only rough, and the interpolation's noise can make it far too light.", "The remaining notes are on the crystal's structure and ground state.", "r²SCAN can choose the wrong magnetic order, or give one to a crystal that really has none."], "caution": "Some of these results are doubtful; see the notes after them.", "values": {"electron_mass_mₑ": 20, "electron_masses_by_direction_mₑ": {"at 18° from [101]": 9.6, "at 11° from [10−1]": 32, "along b": "over 50"}, "electron_density_of_states_mass_mₑ": 15, "effective_density_of_conduction_states_at_300_K_per_cm3": 1.5e+21, "distance_to_the_next_conduction_band_of_its_spin_eV": 0.95, "hole_mass_mₑ": 8.5, "hole_masses_by_direction_mₑ": {"along b": 5.8, "at 7° from [10−1]": 9.2, "along [101]": 14}, "hole_density_of_states_mass_mₑ": 9.4, "effective_density_of_valence_states_at_300_K_per_cm3": 7.2e+20, "distance_to_the_next_valence_band_of_its_spin_eV": 0.28}, "structure": {"cell": {"a": 5.05, "b": 8.49, "c": 5.776, "beta": 91.51}, "sites": [["Ba", "2a", 0, 0, 0], ["Cr", "2b", 0, 0.6727, 0.5], ["Se", "2b", 0, 0.3296, 0.5], ["O", "4c", 0.1106, 0.4887, 0.68], ["O", "4c", 0.183, 0.1935, 0.6797], ["O", "4c", 0.2078, 0.8007, 0.6839]], "relaxed_in": "r²SCAN", "starting_structure": "a calculated one from the Alexandria database"}, "ground_state": {"method": "r²SCAN", "program": "dft", "energy_above_hull_meV_per_atom": 149, "magnetic_order": "antiferromagnetic"}, "notes_on_the_results": {"notes": ["Electrons: 9.57 mₑ at 18° from [101], 31.8 at 11° from [10−1] and 71 along b, with a harmonic mean of 20.0. Their density-of-states mass, with all bands and valleys, is 15.3 mₑ. At the edge's own wavevector, the next band of its spin lies 1.26 eV higher. Among the states within 0.1 eV of the edge, that vertical distance falls to about 0.95 eV.", "The gap of these bands, 0.97 eV, is well under HSE06's, 2.89, but HSE06 can overstate the gaps of such compounds, so either may be the nearer.", "The magnetic cell is twice as large as the crystal's primitive cell. That folds the bands, so the next band can be the same one, brought from another wavevector.", "The remaining notes are on the crystal's structure and ground state.", "Without a U, the gap in r²SCAN of a compound with moments on an open d shell can be several times too narrow."]}, "run_times": {"this_property": ["r²SCAN single point with band energies, 5 runs (18 atoms, 192 k-points, spin-polarised): from 32 s (bands at 2 k-points) to 92 s (bands at 320 k-points) on 16 vCPUs (AMD EPYC), summing to 5.6 min.", "BoltzTraP2, band interpolation and Boltzmann transport (18 atoms, 6 bands, 370 irreducible k-points): 5 s on 4 vCPUs (Intel Xeon).", "Together these used 90 vCPU-minutes."]}}